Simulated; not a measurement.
{"formula": "AgAlSe2", "space_group": "I-42d", "property": "surface energy and band edges", "of": {"face": "(1 0 1)", "terminations": ["Se, with Al at 0.46 Å beneath it as cut", "Ag, with Se at 0.66 Å beneath it as cut"]}, "method": {"name": "r²SCAN on a slab, with HSE06 for the band edges that are marked so", "program": "dft", "known_error": "In our tests on ten faces, ionisation energies were on average 0.4 eV off in HSE06 and 0.8 in r²SCAN, and up to 1.1 and 1.7 too low (MgO), and seven faces' affinities 0.3 and 0.4 eV off on average, and up to 0.9 and 1.2; the surface energy is untested."}, "notes": ["The cut breaks 8.0 Ag–Se (2.66 Å) and 2.7 Al–Se (2.40 Å) bonds per nm², for the two new faces together.", "The slab's two sides differ, so its energy and stress are their means, and any pair of numbers is in the order of the terminations.", "The slab is bare and stoichiometric. A learned potential (PET-OMat) chose its cut and starting positions, from which r²SCAN relaxed it, with its middle held. A reconstruction may have been missed.", "The remaining notes are on the crystal's structure and ground state.", "r²SCAN puts Cu's and Ag's filled d levels too high, so such a compound's gap is typically 0.6 to 1.1 eV too narrow, and can close."], "caution": "Some of these results are doubtful; see the notes after them.", "structure": {"cell": {"a": 6.001, "c": 10.935}, "sites": [["Ag", "4a", 0, 0, 0], ["Al", "4b", 0, 0, 0.5], ["Se", "8d", 0.2875, 0.25, 0.125]], "relaxed_in": "r²SCAN", "starting_structure": "a measured one from the Crystallography Open Database", "slab": {"atoms": 32, "thickness_A": 21.0, "surface_cell": {"a": 6.0, "b": 6.92, "gamma": 115.7}}}, "values": {"mean_surface_energy_J_per_m2": 0.41, "ionisation_energy_eV": [6.06, 5.78], "electron_affinity_eV": [4.27, 4.0], "ionisation_energy_hse06_eV": [6.46, 6.15], "electron_affinity_hse06_eV": [4.15, 3.85], "mean_tensile_surface_stress_averaged_over_directions_N_per_m": 0.0, "outer_atoms_move_out_from_slab_middle_A": [{"Se": -0.08}, {"Ag": -0.94}]}, "ground_state": {"method": "r²SCAN", "program": "dft", "energy_above_hull_meV_per_atom": 0, "magnetic_order": "none"}, "notes_on_the_results": {"notes": ["Relaxing forms new Ag–Ag bonds of 2.87 Å.", "It moves Ag atoms by up to 1.1 Å, so the values are of a face that has rearranged, and may no longer end as it was cut."]}, "run_times": {"this_property": ["The learned potential PET-OMat, first guess at the structure, which DFT may not use (8 atoms): 7 s on 4 vCPUs (Intel Xeon).", "The learned potential PET-OMat, screening and relaxations of candidate slabs, 3 runs (at most 128 atoms): from 33 s (1 face) to 7.8 min (13 faces) on 16 vCPUs (AMD EPYC), summing to 10 min.", "r²SCAN single point, 6 runs (cell with vacuum): from 13 s (24 atoms, 12 k-points) to 2.4 min (72 atoms, 8 k-points) on 16 vCPUs, summing to 6.0 min.", "r²SCAN single point, 7 runs: from 4 s (8 atoms, 54 k-points) to 2.6 min (48 atoms, 2 k-points, cell with vacuum) on 4 vCPUs, summing to 4.7 min.", "r²SCAN relaxation in a fixed cell, 6 runs (cell with vacuum): from 43 s (24 atoms, 9 k-points, 4 steps) to 5.6 min (72 atoms, 3 k-points, 5 steps) on 16 vCPUs, summing to 17 min.", "r²SCAN single point with band energies, 3 runs (cell with vacuum): from 61 s (32 atoms, 12 k-points, bands at 20 k-points) to 7.2 min (72 atoms, 8 k-points, bands at 14 k-points) on 16 vCPUs (AMD EPYC), summing to 9.6 min.", "r²SCAN single point with band energies, 2 runs (8 atoms, bands at 1 k-point): 6 s (75 k-points) and 6 s (32 k-points) on 4 vCPUs (Intel Xeon).", "HSE06 single point with band energies (8 atoms, 75 k-points, bands at 2 k-points): 51 s on 16 vCPUs (Intel Xeon).", "HSE06 single point, 2 runs (24 atoms, 4 k-points, cell with vacuum): 2.2 to 5.8 min each on 16 vCPUs (AMD EPYC).", "HSE06 single point (48 atoms, 2 k-points, cell with vacuum): 16 min on 32 vCPUs (AMD EPYC).", "Together these used 22 vCPU-hours.", "These runs were for 3 cuts of its faces together."]}}